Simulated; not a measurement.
{"formula": "AuF2", "space_group": "Cmce", "property": "effective masses", "method": {"name": "r²SCAN+rVV10 without spin–orbit coupling or phonons, as the bare bands' conductivity masses, averaged over each edge's carriers at 300 K", "program": "The DFT code and BoltzTraP2 26.3.1", "known_error": "We have no test on magnets, whose masses depend strongly on the functional."}, "notes": ["The layers lie in the ac plane.", "A carrier's mass is the harmonic mean over directions.", "The distance to the next band is the least at one k-point, among the states within 0.1 eV of the edge.", "Spin–orbit coupling on its heavy atoms can change the masses markedly.", "The moments are held in their order, which a real crystal may have lost at 300 K. Another order, even of nearly the same energy, can halve or double a heavy mass.", "Coordinates of k are in the reciprocal axes of the conventional cell.", "The remaining notes are on the crystal's structure and ground state.", "Without a U, the gap in r²SCAN+rVV10 of a compound with moments on an open d shell can be several times too narrow.", "With spin–orbit coupling a gap in r²SCAN+rVV10 is usually too narrow, so it needn't be nearer the real one than the gap without.", "r²SCAN+rVV10 can choose the wrong magnetic order, or give one to a crystal that really has none."], "caution": "Some of these results are doubtful; see the notes after them.", "structure": {"cell": {"a": 5.908, "b": 5.921, "c": 5.088}, "sites": [["Au", "4a", 0, 0, 0], ["F", "8e", 0.25, 0.1308, 0.25]], "relaxed_in": "r²SCAN+rVV10", "starting_structure": "a calculated one from the Alexandria database"}, "values": {"electron_mass_mₑ": 2.2, "electron_masses_by_direction_mₑ": {"along a": 1.2, "along c": 3.7, "along b": 4.8}, "electron_mass_within_layers_mₑ": 1.8, "electron_density_of_states_mass_mₑ": 4.3, "effective_density_of_conduction_states_at_300_K_per_cm3": 2.3e+20, "conduction_bottom_at": "near k = (0.5, 0, 0.5)", "distance_to_the_next_conduction_band_of_its_spin_eV": 3.17, "hole_mass_mₑ": 1.4, "hole_masses_by_direction_mₑ": {"along c": 0.7, "along a": 1.7, "along b": 13}, "hole_mass_within_layers_mₑ": 0.99, "hole_density_of_states_mass_mₑ": 2.3, "effective_density_of_valence_states_at_300_K_per_cm3": 8.5e+19, "valence_top_at": "zone-boundary point k = (0, 0, 0.5)", "distance_to_the_next_valence_band_of_its_spin_eV": 1.09}, "ground_state": {"method": "r²SCAN+rVV10", "program": "dft", "energy_above_hull_meV_per_atom": 71, "magnetic_order": "antiferromagnetic"}, "notes_on_the_results": {"notes": ["The gap of these bands, 0.71 eV, is well under HSE06's, 2.22, so their edges may be other states than the real ones, or have other shapes.", "The remaining notes are on the crystal's structure and ground state.", "The crystal's relaxation began in space group P2_1/c with 6 atoms in the primitive cell, and ended within 0.03 Å of the higher symmetry of space group Cmce."]}, "run_times": {"this_property": ["r²SCAN+rVV10 single point with band energies, 6 runs (6 atoms, 500 k-points, spin-polarised): from 9 s (bands at 1 k-point) to 13 s (bands at 320 k-points) on 16 vCPUs (AMD EPYC), summing to 69 s.", "BoltzTraP2, band interpolation and Boltzmann transport (6 atoms, 4 bands, 692 irreducible k-points): 13 s on 4 vCPUs (AMD EPYC).", "Together these used 19 vCPU-minutes."]}}